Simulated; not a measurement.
{"step": "Ir(CH2CHCHCH2)(Cp)* → Ir(cyclo[CCHCHCHCH])(CH2CHCHCH2)* + H*", "abbreviations": {"Cp": "cyclopentadienyl, C5H5"}, "face": "Ir(100)", "about": "Part of a network of reactions for the thermal atomic layer deposition of Ir on itself. The slab was cut from the crystal at rev-vdW-DF2's lattice (a = 3.859 Å), and is 7.7 Å thick, with its lowest 60% of atoms held. In rev-vdW-DF2 its surface energy is 22% above that of the lowest face that was tried, (111). In rev-vdW-DF2's tests of this slab with Cl, CO and an adatom, a finer k-mesh than the energies' moved an energy of adsorption by up to 0.009 eV (0.5%), a wider cell (where the site was the same) by 0.02 eV (0.9%), and more held layers by 0.06 eV (3.3%), where the percentages are of those energies' mean size. This face is as it was cut. A real clean Ir(100) takes on a denser, nearly hexagonal top layer, which many adsorbates undo, and which wasn't calculated.", "method": "Plane-wave PAW DFT in our DFT code. rev-vdW-DF2 made the structures and vibrations, from starts that learned potentials proposed, and r²SCAN+rVV10, optB88-vdW and RPBE are single points on those structures. optB88-vdW is close kin to rev-vdW-DF2, so their agreement shows little, and RPBE has no dispersion, so it binds large fragments too weakly. A star marks what is adsorbed. Each fragment is alone in its cell on a clean face, where a film that grows is crowded and rough. Energies are electronic, with no zero-point energy unless they say so. The slab is Ir125, with its lowest 75 atoms held, in a cell of 1.86 nm² by 27.5 Å, with a dipole correction. Its k-mesh is 2×2 shifted for structures and 3×3 shifted for energies, which are extrapolated from a Gaussian smearing of 0.2 eV. Each energy had a search for lower electronic states. rev-vdW-DF2's also tested for a magnet, and the other methods have spin only where it found one. Wavenumbers are with the slab held still, so by the reduced mass the stretch of a bond to one of its atoms is too low, by up to about half where that atom is much the lighter. Reactants and products are each at their lowest found, and apart, from runs that aren't among those timed here. For a metal complex that any cycle doses, a whole silane, H2, O2, O3 and N2O, that is only among the forms in which it lands from the gas. Free molecules and solids were relaxed in rev-vdW-DF2 too, in cells and meshes of their own, and each method has one cutoff for them and the slab. Atoms count as bonded within 1.22 times the sum of their covalent radii plus 0.1 Å, and hollows of different stacking aren't told apart.", "search": "The learned potential PET-MAD began 18 scans and 40 guesses with the bonds half made, and refined the lowest, which it also tried at 24 other places. Another learned potential climbed from 32 copies of the lowest tops. DFT tried 3 of the lowest paths, and a lower one may exist. Moves between sites and conformers are taken to be faster than the step. One calculator jumped between all these structures, which is the likely cause of any warning on its trajectory's energy.", "known_errors": ["Against 15 barriers of small molecules on Ru, Rh, Ir and NiAl, derived from measurements (three are those of functionals that match molecular beams, one of them RPBE), the mean absolute error was 0.41 eV (46% of the mean size) in rev-vdW-DF2, 0.50 (55%) in r²SCAN+rVV10, 0.35 (39%) in optB88-vdW and 0.16 (18%) in RPBE. On average rev-vdW-DF2 put the 7 from the gas 0.56 eV (77%) too low, the 5 splittings on the surface 0.29 eV (31%) too low and the 3 recombinations 0.28 eV (22%) too high. In rev-vdW-DF2, 29 differences between them of over 0.2 eV (0.87 on average) were 58% off, and 86% had the right sign. So rev-vdW-DF2 missed our pass mark (0.2 eV and 25%, with differences under 50% off and 85% right in sign). RPBE met it. Trends between faces are barely tested. No measured case had a halogen, a precursor or a large ligand, or was on Mo or a silicide.", "In all 26 whole reactions that were checked against tabulated enthalpies (of metal halides, carbonyls and RuO₄), all four methods put the way from the gaseous precursor to the film too far uphill, by a mean 1.6 to 1.9 eV a molecule (47% to 57% of the mean size). Their spread doesn't show this error, and how it's shared among the steps is unknown.", "A random 162 steps were searched again on PET-MAD alone, about three times as hard and from another seed. In rev-vdW-DF2 its top was over 0.1 eV lower (about 14% of a typical barrier) in 24, and that much higher in 11. Only 10 of the lower ones were converged saddles that lead to the products, and those were at most 0.5 eV lower.", "As a test of the program alone, VASP made r²SCAN+rVV10 single points on the same structures for 1099 steps of smaller fragments without spin. Its barriers differed from our DFT code's by a mean 0.004 eV (0.6% of their mean size), and by at most 0.03."], "outcome": "The top is a saddle that was converged on DFT's forces, with a negative curvature along its mode. DFT relaxations from its two sides gave the structures before and after it. Those could stop at 0.05 eV/Å, so either may be a shelf and no true minimum.", "top_above_the_reactants_eV": {"r²SCAN+rVV10": 0.72, "optB88-vdW": 0.62, "RPBE": 0.42}, "top_above_the_free_molecule_eV": {"r²SCAN+rVV10": -1.17, "optB88-vdW": -0.81, "RPBE": 0.58, "signs": "differ, but only by RPBE's"}, "reaction_energy_eV": {"rev-vdW-DF2": -4.25, "r²SCAN+rVV10": -4.6, "optB88-vdW": -4.12, "RPBE": -3.32, "range": "1.28 eV, 31% of their mean size (0.48 eV without RPBE)", "signs": "agree"}, "rates": {"about": "By transition-state theory, at kT/h over the highest in free energy of the top and the two sides, with no tunnelling, diffusion or count of equivalent paths. Where two fragments meet, a constant is per site, and is to be multiplied by both coverages. The adsorbate's atoms vibrate harmonically on a rigid slab, with imaginary modes and those under 50 cm⁻¹ raised to that, which understates the entropy of what is loosely bound.", "°C": [200, 300, 400], "forward": {"rev-vdW-DF2_zero_point_change_to_the_top_eV": -0.1, "rev-vdW-DF2_prefactor_over_the_top_at_300_°C_per_s": "8.8e+12", "log10_rate_constant_per_s": {"rev-vdW-DF2": [7.0, 8.1, 8.9], "r²SCAN+rVV10": [6.4, 7.6, 8.4], "optB88-vdW": [7.4, 8.4, 9.1], "RPBE": [9.5, 10.2, 10.6], "range": [3.1, 2.6, 2.2], "range_without_RPBE": [1.0, 0.8, 0.7]}}, "backward": {"rev-vdW-DF2_zero_point_change_to_the_top_eV": 0.05, "rev-vdW-DF2_prefactor_over_the_top_at_300_°C_per_s": "2.1e+14", "log10_rate_constant_per_s": {"rev-vdW-DF2": [-38.5, -29.2, -22.7], "r²SCAN+rVV10": [-42.9, -32.9, -25.8], "optB88-vdW": [-36.7, -27.7, -21.5], "RPBE": [-26.1, -19.0, -14.0], "range": [16.8, 13.9, 11.8], "range_without_RPBE": [6.2, 5.2, 4.3]}}, "from_the_gas": {"about": "Of an ideal gas that is trapped at every collision, and then either leaves or takes this step, on 15 sites a nm².", "collisions_per_site_and_s_at_10_Pa": [4600.0, 4200.0, 3800.0], "log10_chance_per_collision": {"rev-vdW-DF2": [0.0, 0.0, 0.0], "r²SCAN+rVV10": [0.0, 0.0, 0.0], "optB88-vdW": [0.0, 0.0, 0.0], "RPBE": [-9.4, -8.4, -7.7], "range": [9.4, 8.4, 7.7], "range_without_RPBE": [0.0, 0.0, 0.0]}}}, "in_rev-vdW-DF2": {"apart": {"Ir(CH2CHCHCH2)(Cp)*": "C to 1 Ir (×5)", "Ir(cyclo[CCHCHCHCH])(CH2CHCHCH2)*": "Ir to 4 Ir; C to 1 Ir (×7)", "H*": "H to 2 Ir"}, "along_the_path": {"before": {"eV_against_the_top_on_the_structures_mesh": -0.61, "parting_C12–H13_Å": 1.1, "bonded": "C to 1 Ir (×5)"}, "top": {"eV_against_the_top_on_the_structures_mesh": 0.0, "parting_C12–H13_Å": 1.4, "bonded": "C to 2 Ir; H to 1 Ir; C to 1 Ir"}, "after": {"eV_against_the_top_on_the_structures_mesh": -1.29, "parting_C12–H13_Å": 3.06, "bonded": "C to 2 Ir; H to 2 Ir"}}, "at_the_top": {"bonds_to_the_slab_Å": {"C12–Ir(s)": [2.11, 2.45], "H13–Ir(s)": [1.71], "C14–Ir(s)": [2.34]}, "own_bonds_Å": {"Ir1–C2": 2.16, "Ir1–C5": 2.14, "C2–C5": 1.43, "Ir1–C7": 2.13, "C5–C7": 1.44, "Ir1–C9": 2.14, "C7–C9": 1.44, "Ir1–C12": 2.34, "C12–H13": 1.4, "Ir1–C14": 2.36, "C12–C14": 1.48, "Ir1–C16": 2.23, "C14–C16": 1.45, "Ir1–C18": 2.22, "C16–C18": 1.43, "Ir1–C20": 2.18, "C12–C20": 1.46, "C18–C20": 1.44}, "bader_charge_e": 0.17, "bader_charges_e": {"Ir1": 0.51, "C2": -0.1, "C5": -0.09, "C7": -0.09, "C9": -0.08, "C12": -0.23, "C14": -0.15, "C16": -0.09, "C18": -0.08, "C20": -0.1}, "work_function_eV": {"clean": 5.81, "with_it": 4.82}, "d_band_centre_of_the_bonded_atoms_when_clean_eV": -2.03, "largest_move_of_a_slab_atom_Å": 0.15, "wavenumbers_cm-1": "457i 20 33 40 47 60 118 128 176 207 288 316 351 383 393 416 470 483 505 523 561 658 757 783 794 802 811 817 838 869 898 918 925 951 955 970 1008 1030 1039 1041 1062 1125 1153 1182 1236 1280 1347 1360 1374 1402 1455 1464 1635 2969 3018 3025 3062 3074 3095 3096 3103 3142 3154", "structure_Å": "Ir1 0.00 0.00 4.11; C2 0.19 1.29 5.83; H3 1.07 1.92 5.90; H4 -0.03 0.72 6.74; C5 -0.87 1.74 4.98; H6 -0.83 2.70 4.45; C7 -1.90 0.79 4.65; H8 -2.64 1.03 3.88; C9 -1.76 -0.52 5.21; H10 -2.39 -1.31 4.79; H11 -1.52 -0.66 6.27; C12 0.32 -0.53 1.85; H13 -0.89 0.17 1.78; C14 1.47 0.29 2.29; H15 1.52 1.38 2.16; C16 2.08 -0.39 3.42; H17 2.96 -0.03 3.95; C18 1.43 -1.63 3.63; H19 1.72 -2.41 4.33; C20 0.29 -1.68 2.75; H21 -0.42 -2.51 2.67; Ir(s) -0.87 -0.29 0.13; Ir(s) 2.00 -0.30 0.08"}}, "notes": ["Ir(CH2CHCHCH2)(Cp)* is taken as it lands from the gas, with no full bond from its Ir to the slab. A form with one may be much lower, and may be the one in which it lands on another face.", "Whatever has over nine atoms other than H is in a wider cell than the rest. Each energy is taken against its own cell's clean slab.", "In RPBE the reactant lies above the free molecule at this structure, so that method's rates here mean little."], "doubts": ["Some of these results are doubtful; see the notes after them."], "notes_on_the_results": {"doubts": ["Ir(cyclo[CCHCHCHCH])(CH2CHCHCH2)* has a ring that lies on the slab, and holds its Ir by only one carbon, so it's well on the way to splitting."]}, "run_times": ["a search for a fragment's poses with the learned potential PET-MAD (146 atoms): 1,692 s on 16 vCPUs (AMD EPYC).", "a search for a step's saddles with the learned potential PET-MAD (146 atoms): 1,410 s on 16 vCPUs (AMD EPYC).", "rev-vdW-DF2 search for a saddle and its ends in our DFT code, with the learned potential PET-MAD choosing the steps, 2 runs (146 atoms): 704 to 15,357 s each on 16 vCPUs (AMD EPYC, Intel Xeon).", "rev-vdW-DF2 relaxation of a slab in our DFT code (125 atoms): 186 s on 16 vCPUs (Intel Xeon).", "a run of our DFT code that needed more memory, 2 runs (125 to 146 atoms): 274 to 365 s each on 16 vCPUs (AMD EPYC, Intel Xeon).", "rev-vdW-DF2 single point on a slab in our DFT code, with a search for lower electronic states, 2 runs (125 to 146 atoms): 427 to 1,316 s each on 32 vCPUs (AMD EPYC, Intel Xeon).", "r²SCAN+rVV10 single point on a slab in our DFT code, with a search for lower electronic states, 2 runs (125 to 146 atoms): 524 to 1,129 s each on 16 vCPUs (AMD EPYC, Intel Xeon).", "optB88-vdW single point on a slab in our DFT code, with a search for lower electronic states, 2 runs (125 to 146 atoms): 178 to 275 s each on 16 vCPUs (AMD EPYC).", "RPBE single point on a slab in our DFT code, with a search for lower electronic states, 2 runs (125 to 146 atoms): 165 to 213 s each on 16 vCPUs (AMD EPYC).", "rev-vdW-DF2 single point on a slab in our DFT code, with a search for lower electronic states (125 atoms): 92 s on 16 vCPUs (AMD EPYC).", "searches for saddles and their ends with a learned potential, and not DFT (146 atoms): 28 s on one shared H100.", "rev-vdW-DF2 force constants of an adsorbate by finite differences in our DFT code, 4 runs (146 atoms): 1,325 to 1,814 s each on 16 vCPUs (AMD EPYC)."]}